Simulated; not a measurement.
{"formula": "LaY2TaO7", "space_group": "Cmcm", "property": "surface energy and band edges", "of": {"face": "(1 1 0)", "terminations": ["half a plane of O, with 2 O at 0.25 Å and Y at 0.92 Å beneath it as cut", "half a plane of O, with 3 O at 1.56 Å beneath it as cut"]}, "method": {"name": "r²SCAN on a slab, with HSE06 for the band edges that are marked so", "program": "dft", "known_error": "In our tests on ten faces, ionisation energies were on average 0.4 eV off in HSE06 and 0.8 in r²SCAN, and up to 1.1 and 1.7 too low (MgO), and seven faces' affinities 0.3 and 0.4 eV off on average, and up to 0.9 and 1.2; the surface energy is untested."}, "notes": ["The band edges are the crystal's own, and leave out the face's states in the gap, which either side may hold.", "The cut leaves half of one plane on each side, and a face that ends in a whole plane can have very different values.", "The cut breaks 10.1 Y–O (2.17 to 2.53 Å), 6.1 La–O (2.69 Å) and 2.0 Ta–O (1.98 Å) bonds per nm², for the two new faces together.", "The slab's two sides differ, so its energy and stress are their means, and any pair of numbers is in the order of the terminations.", "The slab is bare and stoichiometric. A learned potential (PET-OMat) chose its cut and starting positions, from which r²SCAN relaxed it, with its middle held. A reconstruction may have been missed.", "The values leave out spin–orbit coupling.", "The remaining notes are on the crystal's structure and ground state.", "In a wide-gap oxide of Ti, V, Nb, Ta, Mo or W, the gap in r²SCAN is typically 0 to 15% below the measured edge of absorption, by our tests."], "structure": {"cell": {"a": 7.535, "b": 10.581, "c": 7.6}, "sites": [["La", "4a", 0, 0, 0], ["Y", "8g", 0.2333, 0.266, 0.25], ["Ta", "4b", 0, 0.5, 0], ["O", "4c", 0, 0.1451, 0.25], ["O", "4c", 0, 0.4384, 0.25], ["O", "4c", 0, 0.8614, 0.25], ["O", "16h", 0.1919, 0.3741, 0.5317]], "relaxed_in": "r²SCAN", "starting_structure": "a guess, made by putting other elements into another crystal's structure, and relaxing or resizing it with learned potentials", "slab": {"atoms": 66, "thickness_A": 18.4, "surface_cell": {"a": 6.5, "b": 7.6, "gamma": 90.0}}}, "values": {"mean_surface_energy_J_per_m2": 1.23, "ionisation_energy_eV": [6.38, 7.2], "electron_affinity_eV": [2.15, 2.97], "ionisation_energy_hse06_eV": [7.1, 7.91], "electron_affinity_hse06_eV": [1.79, 2.6], "filled_surface_states_above_valence_top_eV": 0.44, "mean_tensile_surface_stress_averaged_over_directions_N_per_m": 1.4, "outer_atoms_move_out_from_slab_middle_A": [{"O": -0.18}, {"O": -0.28}]}, "ground_state": {"method": "r²SCAN", "program": "dft", "energy_above_hull_meV_per_atom": 0, "magnetic_order": "none"}, "run_times": {"this_property": ["The learned potential PET-OMat, first guess at the structure, which DFT may not use (22 atoms): 11 s on 4 vCPUs (AMD EPYC).", "The learned potential PET-OMat, screening and relaxations of candidate slabs, 4 runs: from 2.0 min (at most 128 atoms, 1 face) to 7.9 min (at most 128 atoms, 13 faces) on 16 vCPUs (AMD EPYC), summing to 17 min.", "r²SCAN relaxation in a fixed cell, 6 runs (cell with vacuum): from 20 s (44 atoms, 9 k-points, 6 steps) to 91 s (132 atoms, 6 k-points, 6 steps) on 16 vCPUs (AMD EPYC), summing to 4.8 min.", "r²SCAN single point, 9 runs (cell with vacuum): from 10 s (88 atoms, 2 k-points) to 55 s (132 atoms, 6 k-points) on 16 vCPUs (AMD EPYC), summing to 4.3 min.", "r²SCAN single point, 5 runs: from 12 s (22 atoms, 48 k-points) to 33 s (44 atoms, 4 k-points, cell with vacuum) on 4 vCPUs (AMD EPYC), summing to 1.7 min.", "r²SCAN single point with band energies, 3 runs (cell with vacuum): from 54 s (66 atoms, 16 k-points, bands at 13 k-points) to 2.1 min (132 atoms, 6 k-points, bands at 14 k-points) on 16 vCPUs (AMD EPYC), summing to 4.2 min.", "r²SCAN single point with band energies, 2 runs (22 atoms, bands at 1 k-point): 9 s (3×3×3 k-mesh) and 12 s (36 k-points) on 4 vCPUs (AMD EPYC).", "HSE06 single point with band energies (22 atoms, 3×3×3 k-mesh, bands at 4 k-points): 16 s on 16 vCPUs (AMD EPYC).", "HSE06 single point, 3 runs (cell with vacuum): from 29 s (44 atoms, 4 k-points) to 77 s (88 atoms, 2 k-points) on 16 vCPUs (AMD EPYC), summing to 2.7 min.", "Together these used 8.9 vCPU-hours.", "These runs were for 3 cuts of its faces together."]}}